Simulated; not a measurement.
{"formula": "Co2GeS4", "space_group": "Fd-3m", "property": "electric field gradients and quadrupole couplings", "method": {"name": "r²SCAN", "program": "dft", "known_error": "In our tests on 74 crystals, none a known magnet or with a U, 83 quadrupole couplings lay typically 10% from the measured ones, but small ones can be far off, and in four salts with nearly degenerate d orbitals Fe's Mössbauer splittings were mostly 1.6 to 3 times too large."}, "notes": ["The gradients are for atoms at rest. Vzz is the tensor's principal value of largest size. A coupling is the size of eQVzz/h, for the isotope's tabulated quadrupole moment Q (Stone, IAEA, INDC(NDS)-0833, 2021).", "The gradients are those of the magnetic state, whose order, uneven filling of the orbitals or slight distortion can give a site a gradient or an asymmetry that the structure's symmetry forbids. Where it makes a site's atoms differ, the largest is given. An NQR line leaves out the hyperfine field of that order, which would split it.", "The remaining notes are on the crystal's structure and ground state.", "Without a U, r²SCAN can turn an insulating sulfide or selenide with moments into a metal, as r²SCAN did GaV₄S₈ in our tests, though most such metals had no gap in HSE06 either.", "r²SCAN can give a metal moments that are too large, or that the real one lacks, and can choose the wrong order."], "caution": "Some of these results are doubtful; see the notes after them.", "structure": {"origin_choice": 2, "cell": {"a": 9.719}, "sites": [["Co", "16c", 0, 0, 0], ["Ge", "8b", 0.375, 0.375, 0.375], ["S", "32e", 0.2366, 0.2366, 0.2366]], "relaxed_in": "r²SCAN", "starting_structure": "a calculated one from the Open Quantum Materials Database"}, "values": {"sites": {"Co": {"Vzz_1e21_V_per_m2": -1.15, "asymmetry": 0.0, "Vzz_axis": "along ⟨111⟩", "isotope": "59Co", "quadrupole_coupling_size_MHz": 11.7, "highest_NQR_line_MHz": 2.5}, "Ge": {"Vzz_1e21_V_per_m2": 0.0}, "S": {"Vzz_1e21_V_per_m2": 12.3, "asymmetry": 0.0, "isotope": "33S", "quadrupole_coupling_size_MHz": 20.7, "highest_NQR_line_MHz": 10.3}}}, "ground_state": {"method": "r²SCAN", "program": "dft", "energy_above_hull_meV_per_atom": 93, "magnetic_order": "ferromagnetic"}, "notes_on_the_results": {"notes": ["Among the atoms of Co, Vzz lies along 4 different directions.", "By Löwdin's projections, Co's d orbitals hold 7.78 electrons, and dxy + dx²−y² − (dxz + dyz)/2 − dz² is −0.03, with z along the axis of Vzz. These counts move charge from anions to cations, so they compare only between sites with like neighbours, and to about 0.03 electron. A positive imbalance makes Vzz more positive, but uneven p orbitals, which aren't counted, often outweigh it.", "At S, a coarser mesh of k-points may change the gradient by up to a quarter, or by 0.04 × 10²¹ V/m² where it is small."]}, "run_times": {"this_property": ["r²SCAN single point with electric field gradients (14 atoms, 1,024 k-points, spin-polarised): 24 s on 16 vCPUs (AMD EPYC).", "r²SCAN single point with electric field gradients (14 atoms, 7×7×7 k-mesh, spin-polarised): 33 s on 4 vCPUs (AMD EPYC).", "r²SCAN single point (14 atoms, 7×7×7 k-mesh, spin-polarised): 42 s on 4 vCPUs (AMD EPYC).", "Together these used 11 vCPU-minutes."]}}